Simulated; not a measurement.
{"formula": "Ti8FeRh3", "space_group": "P4/mmm", "property": "relaxed structure and formation energy", "method": {"name": "r²SCAN", "program": "dft", "known_error": "On magnetic metals in our tests, it missed measured formation enthalpies by 0.08 eV per atom and volumes by 2% on average. Its competing phases and elements may have used any of our builds. Put on one zero, their energies agreed within 0.13 meV per atom in nine of ten, but about one magnetic run in fifty ended in another state."}, "notes": ["A learned potential took the relaxation's first steps, and DFT finished it. No distortion of lower symmetry was looked for, except any that an order of spins or orbitals brings, so the crystal may be unstable against one.", "The hull is built from a list of measured and predicted phases of these elements, in the same method. Most of those were relaxed by a learned potential and then loosely by DFT, which in a few left the potential's cell as it was.", "In our tests the cohesive energies of 22 transition metals missed by 0.4 eV per atom on average, and a compound carries its elements' errors in proportion.", "The states at the Fermi level are averaged over about 0.1 eV.", "A label such as Ti1 counts that element's sites, in the structure's order.", "The formation energy is relative to ω-Ti (lower in r²SCAN than its usual form), ferromagnetic bcc Fe and fcc Rh.", "Our list of phases has no other structure of this formula, so none was compared.", "r²SCAN puts the magnetic metals Cr, Fe and Co too low in energy beside many of their compounds, so one that has been made can seem unstable, most of all where that element is among its competing phases. In our tests, the formation energies of CoSb, Co₂P, Zr₂Co, HfCo₂, FeGe, FeSi and Cr₃Si lay about 0.1 to 0.2 eV per atom above measured ones, but those of Pt's alloys with Cr or Fe (CrPt₃, FePt, FePt₃ and Fe₃Pt) lay about as far below."], "caution": "Some of these results are doubtful; see the notes after them.", "structure": {"cell": {"a": 3.037, "c": 19.463}, "sites": [["Ti", "2g", 0, 0, 0.1658], ["Ti", "2g", 0, 0, 0.3286], ["Ti", "2h", 0.5, 0.5, 0.0739], ["Ti", "2h", 0.5, 0.5, 0.4183], ["Fe", "1a", 0, 0, 0], ["Rh", "1b", 0, 0, 0.5], ["Rh", "2h", 0.5, 0.5, 0.2471]], "relaxed_in": "r²SCAN", "before_relaxation": {"source": "a calculated one, made by putting other elements into a structure from the Materials Project or the Crystallography Open Database and relaxing it with the learned potential PET-OMat", "space_group": "P4/mmm", "cell": {"a": 3.056, "c": 19.441}, "sites": [["Ti", "2g", 0, 0, 0.1646], ["Ti", "2g", 0, 0, 0.3287], ["Ti", "2h", 0.5, 0.5, 0.0741], ["Ti", "2h", 0.5, 0.5, 0.4179], ["Fe", "1a", 0, 0, 0], ["Rh", "1b", 0, 0, 0.5], ["Rh", "2h", 0.5, 0.5, 0.2464]]}}, "values": {"formation_energy_eV_per_atom": -0.517, "energy_above_hull_meV_per_atom": 21, "cohesive_energy_eV_per_atom": 5.39, "band_gap_eV": 0.0, "states_at_fermi_level_per_eV_per_atom": 0.55, "unenhanced_sommerfeld_coefficient_mJ_per_K2_per_mol_of_atoms": 1.29, "density_g_per_cm3": 6.91, "volume_Å3_per_atom": 14.96, "magnetic_order": "ferrimagnetic", "kind_of_order_is_decided_in_this_method": false, "net_moment_μB_per_formula_unit": 0.15, "dimensions_of_bonding": 3, "is_polar": false, "nearest_neighbours_Å": {"Ti–Fe": 2.58, "Ti–Rh": 2.67}, "neighbours": {"Ti1, Ti2 and Ti4": "4 Rh at 2.67 Å and 9 Ti at 2.77 to 3.18 Å", "Ti3": "4 Fe at 2.58 Å and 9 Ti (4 at 2.79, 1 at 2.88 and 4 at 3.04 Å)", "Fe": "8 Ti at 2.58 Å and 4 Fe at 3.04 Å", "Rh1 and Rh2": "8 Ti at 2.67 Å and 4 Rh at 3.04 Å"}, "lowest_mixture_of_other_formulas": [{"formula": "Ti2Rh", "space_group": "I4/mmm", "share_of_atoms": 0.75, "formation_energy_eV_per_atom": -0.667, "structure_is_from": "the Materials Project"}, {"formula": "TiFe", "space_group": "Pm-3m", "share_of_atoms": 0.167, "formation_energy_eV_per_atom": -0.228, "structure_is_from": "the Materials Project"}, {"formula": "Ti", "share_of_atoms": 0.083}], "energy_above_that_mixture_meV_per_atom": 21}, "notes_on_the_results": {"notes": ["The magnetic order is undecided, since the lowest states are too close to rank with confidence. DFT often gives a metal weak moments that the real one lacks, so this one's may not be real."]}, "run_times": {"relaxation_and_ground_state": ["r²SCAN single point, 2 runs (12 atoms): 16 s (512 k-points) and 46 s (64 k-points, spin-polarised) on 4 vCPUs.", "r²SCAN single point (12 atoms, 512 k-points, spin-polarised): 21 s on 16 vCPUs (AMD EPYC).", "r²SCAN relaxation, 2 runs (12 atoms, 200 k-points): 34 s (5 steps) and 41 s (spin-polarised, 6 steps) on 4 vCPUs (Intel Xeon).", "r²SCAN single point, 16 runs: from 8 s (12 atoms, 242 k-points, light settings) to 22 min (48 atoms, 128 k-points, spin-polarised) on 4 vCPUs, summing to 47 min.", "r²SCAN single point, 2 runs (spin-polarised, light settings): 30 s (24 atoms, 144 k-points) and 2.0 min (48 atoms, 64 k-points) on 16 vCPUs.", "r²SCAN single point, 3 runs (spin-polarised, light settings): from 98 s (12 atoms, 242 k-points) to 34 min (24 atoms, 162 k-points) on 4 vCPUs (Intel Xeon), summing to 38 min.", "r²SCAN relaxation (48 atoms, 72 k-points, spin-polarised, 5 steps): 71 s on 16 vCPUs (AMD EPYC 9R45).", "r²SCAN relaxation, 2 runs (spin-polarised, 7 steps): 53 s (12 atoms, 196 k-points) and 2.2 min (24 atoms, 144 k-points) on 4 vCPUs (AMD EPYC 9R45).", "r²SCAN single point with band energies (12 atoms, 512 k-points, bands at 147 k-points, spin-polarised): 20 s on 16 vCPUs (AMD EPYC).", "Together these used 7.2 vCPU-hours."]}}